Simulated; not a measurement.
{"formula": "La5Ru2Sb", "space_group": "I4/mcm", "property": "orbital make-up of the electronic states", "method": {"name": "r²SCAN, with Löwdin's projections of the states", "program": "our DFT code", "known_error": "In our tests on 61 crystals, our DFT code and VASP agreed within 0.05 eV on a centre and 1 point on a share nine times in ten, but another choice of orbitals often changes a share by 10 to 60% of itself, and typically moves a centre by 0.1 eV, or by 0.3 for an early metal's d and 0.7 for a metal's p."}, "notes": ["Our DFT code projects the states on free atoms' orbitals, made orthogonal by Löwdin's method, and our own script averages over energy, so counts and shares are approximate.", "A shell's centre is the mean energy of the middle 80% of its filled states, over all its element's atoms, and its marks are the means around their 10% and 90% points. Its count includes its share of the bonds, so a formally empty shell has one too.", "Energies are from the Fermi level, and states are counted down to −12 eV, or −17 for La 5d, Sb 5s and Sb 5p. A shell may have gaps between its marks, so its centre is a mean and needn't be a level. Weight in a distant band can pull a mark far out, and the centre too.", "Densities of states are of both spins, and are converged to about 5%, except beside narrow peaks and in dips. Those at the Fermi level are averaged over about 0.1 eV, so beside a steep edge they take in its tail.", "The rest of the states lies in shells that aren't named, such as most elements' outer s, or in no orbital, as between the atoms. Most metals' empty p shells aren't projected on, so their neighbours' counts and shares take in part of that weight.", "The d shell of La is wide enough to take in part of the neighbours' states, so its weight in the filled states and at the Fermi level can be too high.", "The f shell of La is empty in the free atom, so its count is mixed in from other states, and its weight in the filled states and at the Fermi level depends much on the projection.", "These states are calculated without spin–orbit coupling, which would split Sb 5p."], "values": {"filled_shells": {"La 5d": {"electrons_per_atom": 2.1, "centre_eV": -1.95, "lower_mark_eV": -3.7, "upper_mark_eV": -0.2}, "La 4f": {"electrons_per_atom": 0.2, "centre_eV": -1.52, "lower_mark_eV": -2.7, "upper_mark_eV": -0.2}, "Ru 4d": {"electrons_per_atom": 7.4, "centre_eV": -1.93, "lower_mark_eV": -2.8, "upper_mark_eV": -1.2}, "Sb 5s": {"electrons_per_atom": 1.5, "centre_eV": -9.43, "lower_mark_eV": -9.5, "upper_mark_eV": -8.9}, "Sb 5p": {"electrons_per_atom": 3.7, "centre_eV": -2.71, "lower_mark_eV": -3.4, "upper_mark_eV": -1.5}}, "states_at_the_fermi_level_per_eV_per_atom": 0.89, "mean_states_per_eV_per_atom_in_ranges_from_the_fermi_level": {"−1.5 to 0 eV": 0.72, "−0.3 to 0 eV": 0.85, "0 to 0.3 eV": 0.97, "0 to 1.5 eV": 1.24}, "shares_at_the_fermi_level_percent": {"La 5d": 63, "Ru 4d": 12, "La 4f": 7, "Sb 5p": 2, "the rest": 16}, "states_at_the_fermi_level_per_eV_per_atom_of_its_element": {"La 5d": 0.9, "La 4f": 0.093, "Ru 4d": 0.42, "Sb 5s": 0.026, "Sb 5p": 0.17}}, "structure": {"cell": {"a": 8.092, "c": 13.993}, "sites": [["La", "4c", 0, 0, 0], ["La", "16l", 0.1598, 0.6598, 0.1317], ["Ru", "8h", 0.3512, 0.8512, 0], ["Sb", "4a", 0, 0, 0.25]], "relaxed_in": "r²SCAN", "starting_structure": "a calculated one from the Alexandria database"}, "ground_state": {"method": "r²SCAN", "program": "our DFT code", "energy_above_hull_meV_per_atom": 49, "magnetic_order": "none"}, "notes_on_the_results": {"notes": ["Within 1.5 eV of the Fermi level the density of states, per eV and atom and averaged over about 0.1 eV, is highest (1.97) at the lower end of that range. Within 1.5 eV of the Fermi level it is lowest (0.099) at −0.85 eV."]}, "run_times": {"this_property": ["Our DFT code, r²SCAN single point with density of states (16 atoms, 5×5×5 k-mesh, 10×10×10 k-mesh for the density of states): 53 s on 16 vCPUs (AMD EPYC)."]}}